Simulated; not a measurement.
{"material": "amorphous SiO₂/largely crystalline HfO₂ with an oxide layer of 75% Sr and 25% Ho", "family": "dipole layers between amorphous silica and largely crystalline hafnia", "design": {"dopant": "Sr", "codopant": "Ho", "share": 25}, "added_cations_1e14_per_cm2": {"Ho": 1.81, "Sr": 5.44}, "method": "Learned potentials made this structure. NEP89 quenched the two films, and PET-MAD relaxed them, and then, with every mass set to 25 u, melted the middle of the stack at 5000 K, held it at 3200 K for 4.5 ps, cooled it to 1400 K in 9 ps and then to 100 K, and relaxed it. r²SCAN in our DFT code at 500 eV (PAW, Γ point, dipole correction) then relaxed it for up to 12 steps, towards 0.12 eV/Å. Atoms tagged 0 stayed where the potentials put them, and those tagged 2 moved as one body. The undoped stacks' and crystalline oxides' values were calculated beforehand in our DFT code, with the same PAW files. A threshold shift is the vacuum step of a blank, which is the same stack with a layer of HfO₂, less this stack's. The learned potential is poor for open 4f shells, so it melted Y in place of Ho, and only the DFT relaxation tells the two apart. There Ho is trivalent, with its 4f electrons held in the core, so their levels are left out of the gap.", "check_against_measurements": "This method missed its check: for six elements, differences between mean shifts were 0.32 V off, where 0.25 was allowed and predicting no change gives 0.44. That supports a large change's direction, and not its size. The other quantities are unchecked. No measured shift was compared for Ho. Measured with Sr alone, in other stacks: the most negative of five caps of unknown dose (Kirsch et al., Applied Physics Letters, 2008), whose shifts were 0.25 to 0.6 V in size (Sivasubramani et al., VLSI Symposium 2007).", "limits": "There is no silicon channel, gate metal or fixed charge, and the layer was put at the interface by hand. The potentials have no explicit long-range electrostatics. PET-MAD's energies favour large dipoles more than r²SCAN's do, so it probably exaggerates differences between layers. The slab's free faces can set its gap. The melt's height is fixed by an assumed volume for each oxide, which the added thickness mostly repeats.", "note": "This is one small glass. Its step scatters from glass to glass by 0.6 to 1.2 V, depending on the layer, so only the mean of many is a prediction. A state's shares are as our DFT code divides it among the atoms, and another division would give other shares.", "caution": "Some of these results are doubtful; see the notes after them.", "zero_of_the_shifts": "The blank only adds HfO₂ to HfO₂, which should shift nothing, yet its vacuum step lies 0.26 ± 0.05 V from that of the stack with no layer, for an unknown cause. So the zero of these shifts is unsure by about that much, and those from the blank were mostly more negative than the measured ones.", "threshold_shift_of_all_cells_V": {"mean": -0.954, "standard_error": 0.081, "cells": 128, "mean_from_the_stack_with_no_layer": -0.689}, "r2SCAN": {"vacuum_step_hafnia_less_silica_eV": 0.067, "slab_gap_eV": 3.726, "highest_filled_state_shares": {"O": 0.94, "Si": 0.0, "Hf": 0.03, "Sr": 0.03, "Ho": 0.0}, "lowest_empty_state_shares": {"O": 0.56, "Si": 0.08, "Hf": 0.04, "Sr": 0.31, "Ho": 0.02}, "threshold_shift_V": -1.889, "largest_force_left_eV_per_angstrom": 0.111, "dopants": {"Ho": {"effective_coordination_number": 4.95, "oxygen_bond_angstrom": 2.215, "share_of_its_oxygens_on_Si": 0.33, "share_of_its_oxygens_on_Hf": 0.56}, "Sr": {"effective_coordination_number": 4.52, "oxygen_bond_angstrom": 2.484, "share_of_its_oxygens_on_Si": 0.57, "share_of_its_oxygens_on_Hf": 0.39}}, "Si_O_Si_bridges": 45, "oxygens_on_one_Si": 7, "O_O_bonds": 0}, "structure_from_the_learned_potentials": {"cell_angstrom": [10.5, 10.5, 29.0], "elements": "O O Si O O O O O O Si Si Si Si O O Si O Si O O O Si Si O O Si O O Si O O O O Si O Si Si O O Si O O O O O O O O Si O O O Si O O O O Si Si Si Si O Si Si O O O O O Si O O Hf O O Hf O Hf Hf O O O Hf Hf O O Hf O Hf O Hf O O O Hf O Hf O O O O O Hf O O O O O O O O O O O O O O O O Hf O O Hf Hf O O O Hf O O Hf Hf O O O Hf O O Hf Hf O Hf Hf Hf O Sr Sr O Sr O Sr O Ho Sr O Sr O O O O Ho", "tags": "11001001010010001110111011101010100111100110100101100101011000010011101021212121212121112222221211111221222211121111211111121122221122221221212211111111111111111", "positions_angstrom": [[2.279, 9.876, 14.722], [4.288, 8.033, 9.919], [0.344, 5.976, 6.198], [9.718, 9.804, 5.387], [2.854, 2.464, 9.128], [4.152, 6.838, 7.885], [7.251, 0.693, 5.271], [5.367, 3.116, 13.232], [0.529, 8.757, 7.505], [7.624, 0.308, 11.184], [0.458, 9.596, 8.877], [3.5, 6.407, 6.458], [4.003, 6.463, 10.603], [6.832, 5.11, 6.748], [0.654, 3.058, 7.93], [5.507, 4.121, 6.616], [6.981, 0.016, 9.735], [8.94, 8.448, 10.725], [7.876, 5.276, 9.18], [6.113, 8.684, 7.891], [2.901, 4.17, 12.877], [4.168, 3.469, 9.403], [7.324, 6.087, 10.464], [4.323, 5.068, 6.001], [10.247, 7.597, 11.235], [1.371, 8.082, 11.151], [3.724, 1.581, 12.516], [5.189, 3.599, 8.124], [1.253, 2.079, 9.048], [5.562, 2.706, 5.744], [5.733, 6.101, 10.683], [8.28, 10.356, 7.474], [8.887, 1.307, 11.325], [6.818, 10.139, 8.157], [4.544, 0.043, 5.355], [1.078, 9.978, 13.645], [3.69, 2.893, 13.542], [6.424, 0.94, 12.1], [9.536, 9.446, 9.623], [5.759, 1.071, 5.908], [3.595, 9.379, 7.505], [3.98, 6.597, 12.29], [5.112, 2.692, 10.513], [9.48, 6.137, 7.128], [4.546, 5.589, 14.498], [8.721, 3.647, 7.478], [3.735, 7.748, 5.496], [1.562, 9.17, 9.966], [0.486, 8.895, 5.871], [0.654, 2.401, 10.555], [7.78, 7.609, 10.044], [1.92, 6.02, 6.676], [4.563, 8.34, 8.309], [8.087, 5.74, 11.838], [1.916, 9.595, 5.426], [3.667, 4.928, 9.941], [0.292, 7.362, 5.302], [3.299, 5.692, 13.499], [5.226, 2.037, 11.972], [8.717, 0.44, 6.003], [3.476, 9.358, 5.877], [0.119, 4.393, 5.719], [10.071, 3.192, 6.713], [10.333, 1.874, 11.884], [9.642, 1.796, 6.001], [0.574, 0.648, 8.501], [1.834, 6.132, 14.069], [0.676, 0.734, 12.684], [3.33, 2.764, 15.075], [8.234, 5.179, 7.615], [8.163, 9.39, 11.835], [5.866, 0.78, 7.504], [6.648, 5.867, 22.202], [5.001, 5.513, 18.022], [4.899, 6.98, 21.912], [6.657, 6.829, 18.594], [6.646, 4.494, 23.675], [4.871, 4.194, 19.618], [1.4, 3.203, 23.303], [6.589, 3.093, 19.734], [3.149, 4.494, 23.673], [6.694, 0.337, 19.887], [8.399, 8.454, 23.298], [3.136, 1.592, 18.533], [1.401, 9.709, 21.716], [3.313, 7.441, 16.295], [8.425, 4.091, 19.591], [10.199, 5.573, 20.015], [3.147, 5.867, 22.2], [3.148, 9.744, 23.674], [10.149, 0.62, 22.198], [10.148, 4.497, 23.675], [3.149, 2.053, 23.729], [6.649, 7.303, 23.727], [1.342, 9.437, 19.554], [1.4, 4.458, 21.719], [10.115, 6.801, 18.282], [10.105, 8.289, 19.731], [5.092, 8.068, 18.062], [1.618, 2.861, 17.949], [4.759, 0.245, 18.0], [8.397, 4.458, 21.72], [8.399, 3.203, 23.302], [1.331, 8.06, 17.941], [10.149, 2.055, 23.727], [3.148, 7.303, 23.725], [4.899, 1.732, 21.912], [10.149, 7.306, 23.726], [10.249, 3.071, 19.65], [9.967, 7.111, 16.221], [10.241, 9.538, 14.511], [8.397, 9.708, 21.714], [6.69, 8.308, 19.988], [8.593, 0.078, 17.754], [3.175, 0.343, 20.108], [10.102, 0.324, 20.002], [8.398, 6.983, 21.911], [3.156, 5.612, 19.98], [6.595, 5.575, 20.133], [6.616, 1.624, 18.146], [1.462, 0.331, 18.104], [8.371, 2.646, 18.139], [10.209, 1.64, 18.094], [6.648, 0.618, 22.202], [4.788, 2.778, 18.027], [3.145, 3.053, 19.955], [10.148, 9.746, 23.668], [1.4, 8.453, 23.299], [4.898, 9.705, 21.717], [1.4, 1.735, 21.912], [8.426, 9.508, 19.556], [1.437, 4.25, 19.555], [4.9, 4.456, 21.717], [6.649, 2.053, 23.728], [6.649, 9.744, 23.673], [4.899, 8.451, 23.301], [1.391, 5.53, 17.919], [8.398, 1.734, 21.911], [3.148, 0.618, 22.203], [3.211, 6.94, 18.207], [1.398, 6.983, 21.91], [4.946, 9.453, 19.599], [10.148, 5.869, 22.203], [4.9, 3.202, 23.3], [3.155, 8.37, 19.678], [6.296, 6.902, 13.296], [1.244, 3.896, 15.8], [8.316, 5.504, 18.148], [0.111, 5.16, 11.863], [6.81, 8.546, 15.038], [4.65, 9.457, 15.855], [8.255, 8.019, 18.022], [1.416, 7.864, 15.518], [8.535, 1.701, 14.677], [10.199, 2.137, 16.178], [5.339, 3.904, 15.984], [1.55, 8.767, 12.595], [10.027, 3.066, 12.907], [6.642, 1.776, 16.154], [2.147, 6.732, 10.764], [8.634, 8.872, 16.007]]}, "structure_after_r2SCAN": {"cell_angstrom": [10.5, 10.5, 29.0], "elements": "O O Si O O O O O O Si Si Si Si O O Si O Si O O O Si Si O O Si O O Si O O O O Si O Si Si O O Si O O O O O O O O Si O O O Si O O O O Si Si Si Si O Si Si O O O O O Si O O Hf O O Hf O Hf Hf O O O Hf Hf O O Hf O Hf O Hf O O O Hf O Hf O O O O O Hf O O O O O O O O O O O O O O O O Hf O O Hf Hf O O O Hf O O Hf Hf O O O Hf O O Hf Hf O Hf Hf Hf O Sr Sr O Sr O Sr O Ho Sr O Sr O O O O Ho", "tags": "11001001010010001110111011101010100111100110100101100101011000010011101021212121212121112222221211111221222211121111211111121122221122221221212211111111111111111", "positions_angstrom": [[2.252, 9.791, 14.651], [4.301, 8.021, 9.911], [0.344, 5.976, 6.198], [9.718, 9.804, 5.387], [2.869, 2.426, 9.087], [4.152, 6.838, 7.885], [7.251, 0.693, 5.271], [5.297, 3.021, 13.1], [0.529, 8.757, 7.505], [7.676, 0.285, 11.152], [0.458, 9.596, 8.877], [3.5, 6.407, 6.458], [3.997, 6.421, 10.556], [6.832, 5.11, 6.748], [0.654, 3.058, 7.93], [5.507, 4.121, 6.616], [6.99, -0.007, 9.726], [8.968, 8.422, 10.728], [7.884, 5.277, 9.166], [6.113, 8.684, 7.891], [2.797, 3.982, 12.7], [4.173, 3.428, 9.384], [7.322, 6.062, 10.458], [4.323, 5.068, 6.001], [10.276, 7.552, 11.184], [1.4, 8.03, 11.084], [3.729, 1.427, 12.318], [5.189, 3.599, 8.124], [1.266, 2.072, 9.035], [5.562, 2.706, 5.744], [5.73, 6.073, 10.648], [8.28, 10.356, 7.474], [8.915, 1.314, 11.278], [6.818, 10.139, 8.157], [4.544, 0.043, 5.355], [1.083, 9.893, 13.56], [3.618, 2.722, 13.361], [6.466, 0.89, 12.063], [9.538, 9.415, 9.604], [5.759, 1.071, 5.908], [3.595, 9.379, 7.505], [3.942, 6.452, 12.242], [5.158, 2.616, 10.421], [9.48, 6.137, 7.128], [4.383, 5.264, 14.401], [8.721, 3.647, 7.478], [3.735, 7.748, 5.496], [1.576, 9.156, 9.935], [0.486, 8.895, 5.871], [0.678, 2.404, 10.533], [7.784, 7.589, 10.084], [1.92, 6.02, 6.676], [4.563, 8.34, 8.309], [8.077, 5.64, 11.812], [1.916, 9.595, 5.426], [3.675, 4.879, 9.911], [0.292, 7.362, 5.302], [3.198, 5.491, 13.365], [5.235, 1.928, 11.862], [8.717, 0.44, 6.003], [3.476, 9.358, 5.877], [0.119, 4.393, 5.719], [10.071, 3.192, 6.713], [10.374, 1.841, 11.851], [9.642, 1.796, 6.001], [0.574, 0.648, 8.501], [1.717, 5.965, 13.838], [0.703, 0.646, 12.574], [3.269, 2.504, 14.876], [8.234, 5.179, 7.615], [8.241, 9.4, 11.828], [5.866, 0.78, 7.504], [6.692, 5.534, 21.866], [5.033, 5.209, 17.679], [4.943, 6.647, 21.575], [6.691, 6.517, 18.262], [6.691, 4.161, 23.338], [4.896, 3.888, 19.292], [1.445, 2.87, 22.966], [6.616, 2.771, 19.42], [3.194, 4.161, 23.337], [6.746, 0.006, 19.559], [8.444, 8.12, 22.962], [3.159, 1.289, 18.226], [1.446, 9.376, 21.379], [3.329, 7.228, 15.968], [8.454, 3.775, 19.258], [10.231, 5.254, 19.671], [3.192, 5.534, 21.863], [3.193, 9.411, 23.338], [10.193, 0.287, 21.862], [10.193, 4.164, 23.339], [3.193, 1.72, 23.393], [6.693, 6.97, 23.391], [1.386, 9.12, 19.237], [1.445, 4.125, 21.382], [10.152, 6.488, 17.966], [10.151, 7.962, 19.418], [5.134, 7.761, 17.738], [1.639, 2.556, 17.651], [4.801, -0.053, 17.714], [8.441, 4.125, 21.383], [8.444, 2.87, 22.966], [1.351, 7.762, 17.612], [10.193, 1.722, 23.39], [3.192, 6.97, 23.388], [4.943, 1.399, 21.575], [10.193, 6.973, 23.39], [10.277, 2.758, 19.344], [9.995, 6.844, 15.89], [10.213, 9.402, 14.322], [8.442, 9.375, 21.378], [6.729, 7.976, 19.665], [8.659, -0.265, 17.42], [3.211, 0.008, 19.776], [10.14, -0.0, 19.67], [8.443, 6.65, 21.574], [3.199, 5.295, 19.63], [6.637, 5.248, 19.784], [6.63, 1.312, 17.879], [1.506, 0.017, 17.793], [8.4, 2.314, 17.826], [10.258, 1.321, 17.813], [6.693, 0.284, 21.865], [4.815, 2.471, 17.728], [3.177, 2.732, 19.648], [10.192, 9.413, 23.332], [1.444, 8.12, 22.962], [4.943, 9.372, 21.381], [1.445, 1.402, 21.575], [8.472, 9.176, 19.241], [1.472, 3.939, 19.231], [4.944, 4.123, 21.38], [6.694, 1.72, 23.391], [6.694, 9.411, 23.337], [4.944, 8.118, 22.964], [1.428, 5.233, 17.584], [8.443, 1.401, 21.574], [3.193, 0.285, 21.866], [3.258, 6.633, 17.862], [1.443, 6.65, 21.573], [4.981, 9.125, 19.282], [10.192, 5.536, 21.866], [4.944, 2.869, 22.964], [3.191, 8.04, 19.335], [6.223, 6.5, 13.301], [1.171, 3.635, 15.522], [8.355, 5.176, 17.789], [0.101, 5.118, 11.923], [6.812, 8.205, 14.851], [4.698, 9.238, 15.593], [8.304, 7.692, 17.722], [1.422, 7.708, 15.299], [8.558, 1.329, 14.507], [10.251, 1.808, 15.903], [5.378, 3.56, 15.723], [1.615, 8.685, 12.528], [10.089, 2.99, 12.92], [6.62, 1.41, 15.87], [2.177, 6.702, 10.646], [8.65, 8.574, 15.754]]}, "notes_on_the_results": {"known_limit": "Where our DFT code holds a lanthanide's 4f shell in the core, it uses pslibrary's PAW files with an added f projector. That projector was set by agreement with VASP, so a repeat in VASP isn't wholly independent. "}, "run_times": ["melt and quench of 2 cells with the learned potential PET-MAD, 64 runs (161 atoms): 2,515 to 6,656 s each on 4 vCPUs (AMD EPYC, Intel Xeon).", "r²SCAN relaxation in our DFT code, 128 runs (161 atoms): 128 to 1,848 s each on 16 vCPUs (AMD EPYC, Intel Xeon).", "HSE06 single point in our DFT code, 4 runs (161 atoms): 502 to 836 s each on 16 vCPUs (AMD EPYC, Intel Xeon)."]}